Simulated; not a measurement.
{"formula": "La6PtSe5", "space_group": "C2/m", "property": "optical response and colour of a metal", "method": {"name": "r²SCAN+rVV10", "program": "dft", "known_error": "In our tests on 21 metals, its reflectance near 633 nm missed the measured one by 4 percentage points in the median, but by 19 to 28 in copper, TiN and AuAl₂, and in an earlier test by 38 in VN."}, "notes": ["The spectrum is that of independent particles, without local fields or spin–orbit coupling. The free electrons' damping isn't calculated, but taken as 0.1 eV. The transitions between bands are smeared by 0.1 eV, and their lifetimes, which would smooth peaks and dips, are left out.", "A reflectance is a flat surface's at normal incidence, and the colour is that of its mirror reflection in daylight. They and ε are means over polarisations. The film is free-standing and has that mean ε, and the sunlight is AM1.5G. The sphere is far smaller than the wavelength, and a value for a range is a mean over photon energy. The dip is the lowest clear local minimum from 390 to 750 nm, and its place is only rough.", "r²SCAN+rVV10 misplaces the f levels of La, so the transitions from or to them are unreliable.", "The lowest plasmon is taken as the first energy at which ε₁ rises through zero with an ε₂ under 2, or under 5 if that zero is sharp. The strongest peak of energy loss can lie far higher. Over 8 eV ε₁ often grazes zero, so the plasmon can be many eV wide, and another zero could have counted. Its energy hasn't been tested against measurement."], "values": {"unscreened_plasma_energy_of_free_electrons_eV": 1.65, "least_unscreened_plasma_energy_over_polarisations_eV": 1.54, "polarisation_of_plasmon_and_onset": "in the direction in which the crystal conducts best", "lowest_plasmon_eV": 11.55, "interband_onset_eV": null, "reflectance_percent": {"450 nm": 21, "550 nm": 14, "633 nm": 34, "650 nm": 39}, "permittivity_at_633_nm": {"ε1": -1.0, "ε2": 3.2}, "dip_in_reflectance": {"wavelength_nm": 560, "reflectance_percent": 13}, "interband_ε2": {"0.5 eV": 48, "0.75 eV": 43, "1 eV": 33, "1.25 eV": 16, "1.5 eV": 7.5, "2 eV": 2.9, "3 eV": 3.5, "5 eV": 8.8}, "plasmonic_quality_−ε1/ε2_at_633_nm": 0.33, "colour_CIELAB": {"L*": 49, "a*": 22, "b*": -5, "C*": 22}, "sunlight_absorbed_by_an_opaque_piece_percent": 54, "daylight_through_a_10_nm_film_percent": 75, "width_of_hyperbolic_range_eV": 0.0, "absorption_of_a_small_sphere_in_water_um2_per_um3": {"400 to 700 nm": 21, "700 to 1350 nm": 14}, "mean_interband_ε2_from_800_to_2500_nm": 29}, "structure": {"cell": {"a": 7.48, "b": 12.893, "c": 7.454, "beta": 109.6}, "sites": [["La", "4i", 0.2442, 0, 0.7521], ["La", "8j", 0.2431, 0.1628, 0.2435], ["Pt", "2a", 0, 0, 0], ["Se", "2d", 0, 0.5, 0.5], ["Se", "4g", 0, 0.3343, 0], ["Se", "4h", 0, 0.1719, 0.5]], "relaxed_in": "r²SCAN+rVV10", "starting_structure": "a calculated one from the Alexandria database"}, "ground_state": {"method": "r²SCAN+rVV10", "program": "dft", "energy_above_hull_meV_per_atom": 3, "magnetic_order": "none"}, "notes_on_the_results": {"notes": ["The free electrons' plasma energy is 1.65 eV (1.8 at 52° from a, 1.6 at 32° from c and 1.5 along b). The plasmon is given for light polarised in the direction in which the crystal conducts best. That polarisation's ε₁ first rises through zero at 0.37 eV, but with an ε₂ of 60 that is too damped to count as a plasmon. The lowest zero that is sharp, or has little loss, is the plasmon at 11.55 eV.", "Up to 8 eV, the mean ε₂ of the transitions between bands has a local peak of 9.2 at 6.0 eV. For light polarised in the direction in which the crystal conducts best, the ε₂ of the transitions between bands is already over 1 at 0.3 eV, the lowest energy that is looked at, so no onset is given. A clear window, in which it stays under 1 just above the plasmon, is looked for only where the plasmon lies under 5 eV.", "At 633 nm, depending on the polarisation, the reflectance runs from 29 to 39%, a contrast of 10 points.", "Between 0.5 and 5 eV, a small sphere of it in water absorbs with its most prominent peak at 1.88 eV, where its cross-section for each volume is 45 μm² per μm³ and ε is −2.6 + 4.0i for the polarisation that absorbs most. The sphere's plasmon needs ε₁ near −3.5 and a small ε₂.", "From 6.78 eV to 7.06 eV, ε₁ is negative for one polarisation and positive for another, and that is the widest of several such stretches. But to count as hyperbolic it has to be larger in size than ε₂ in both, and no such range is 0.05 eV wide. Within that stretch it comes nearest at 6.88 eV, where ε is −0.25 + 7.3i along b and 0.25 + 7.2i at 11° from a."]}, "run_times": {"this_property": ["r²SCAN+rVV10 single point with independent-particle optics (12 atoms, 192 k-points, 96-point k-mesh for the optics, 252 bands, k·p interpolation between the k-points): 84 s on 16 vCPUs (AMD EPYC)."]}}